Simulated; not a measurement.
{"formula": "Rb2K3OsO6", "space_group": "C2/m", "property": "band gap", "method": {"name": "HSE06, without phonons or spin–orbit coupling", "program": "dft", "known_error": "In our one test on a magnet of a 4d or 5d metal HSE06's gap was about 2 eV wider than the measured one, and in 44 magnetic insulators of 3d metals it missed by 0.7 eV on average."}, "notes": ["Whether the gap is direct is judged in the zone of the magnetic cell, which is twice as large as the crystal's primitive cell and folds its bands.", "Spin–orbit coupling, which is left out, may change this gap.", "An atomic sphere holds only a third to three quarters of a 4d or 5d ion's spin.", "The remaining notes are on the crystal's structure and ground state.", "The magnetic orders were compared without spin–orbit coupling, which is strong on Os, and can change which is lowest.", "r²SCAN can choose the wrong magnetic order, or give one to a crystal that really has none."], "caution": "Some of these results are doubtful; see the notes after them.", "values": {"band_gap_eV": 1.44, "gap_type": "indirect", "least_direct_gap_eV": 1.48, "band_gap_with_spin_orbit_eV": null, "sizes_of_the_largest_moments_within_atomic_spheres_μB": {"Os": 0.42}}, "structure": {"cell": {"a": 6.572, "b": 11.328, "c": 6.14, "beta": 111.2}, "sites": [["Rb", "4g", 0, 0.1669, 0], ["K", "2c", 0, 0, 0.5], ["K", "4h", 0, 0.3381, 0.5], ["Os", "2b", 0, 0.5, 0], ["O", "4i", 0.3292, 0, 0.1847], ["O", "8j", 0.1842, 0.3797, 0.1982]], "relaxed_in": "r²SCAN", "starting_structure": "a calculated one from the Alexandria database"}, "ground_state": {"method": "r²SCAN", "program": "dft", "energy_above_hull_meV_per_atom": 12, "band_gap_eV": 0.23, "band_gap_with_spin_orbit_eV": 0.23, "magnetic_order": "antiferromagnetic"}, "notes_on_the_results": {"notes": ["HSE06 can hold up moments and open a false gap in a compound of a 4d or 5d metal that is really a metal, as many ruthenates and molybdates are.", "HSE06 with spin–orbit coupling isn't set up here for magnets. The change that the coupling makes in r²SCAN would leave a gap of 1.43 eV, but what it does to this partly filled shell there needn't hold in HSE06."]}, "run_times": {"this_property": ["HSE06 single point with band energies, 2 runs (24 atoms, 24 k-points, spin-polarised): 97 s (bands at 8 k-points) and 1.8 min (bands at 7 k-points) on 16 vCPUs (Intel Xeon)."]}}